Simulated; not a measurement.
{"formula": "Mn2Sb3O5I3", "space_group": "P-1", "property": "electric field gradients and quadrupole couplings", "method": {"name": "r²SCAN+U+rVV10 (U = 1.7 eV on Mn)", "program": "dft", "known_error": "In our tests on 74 crystals, none a known magnet or with a U, 83 quadrupole couplings lay typically 10% from the measured ones, but small ones can be far off, and in four salts with nearly degenerate d orbitals Fe's Mössbauer splittings were mostly 1.6 to 3 times too large."}, "notes": ["The gradients are for atoms at rest. Vzz is the tensor's principal value of largest size. A coupling is the size of eQVzz/h, for the isotope's tabulated quadrupole moment Q (Stone, IAEA, INDC(NDS)-0833, 2021). A site's number counts its element's sites in the structure's order.", "Spin–orbit coupling is left out, which can move the gradients at and beside Sb and I. In our tests it moved some heavy elements' by next to nothing, and Bi's in Bi₂Se₃ by over half.", "The gradients are those of the magnetic state, whose order, uneven filling of the orbitals or slight distortion can give a site a gradient or an asymmetry that the structure's symmetry forbids. Where it makes a site's atoms differ, the largest is given. An NQR line leaves out the hyperfine field of that order, which would split it.", "The remaining notes are on the crystal's structure and ground state.", "In our tests on oxides of divalent Mn or Ni, the gap in r²SCAN with a U was mostly too narrow, by up to 1.8 eV.", "r²SCAN+U+rVV10 can choose the wrong magnetic order, or give one to a crystal that really has none."], "caution": "Some of these results are doubtful; see the notes after them.", "structure": {"cell": {"a": 6.406, "b": 9.617, "c": 10.262, "alpha": 95.89, "beta": 107.2, "gamma": 92.39}, "sites": [["Mn", "2i", 0.2192, 0.417, 0.5002], ["Mn", "2i", 0.2493, 0.708, 0.7589], ["Sb", "2i", 0.2118, 0.434, 0.166], ["Sb", "2i", 0.2663, 0.7319, 0.4126], ["Sb", "2i", 0.2736, 0.1397, 0.2873], ["O", "2i", 0.0864, 0.3128, 0.2829], ["O", "2i", 0.1511, 0.6291, 0.5378], ["O", "2i", 0.356, 0.5413, 0.3545], ["O", "2i", 0.416, 0.2451, 0.4738], ["O", "2i", 0.4167, 0.2759, 0.1968], ["I", "2i", 0.1926, 0.8044, 0.0317], ["I", "2i", 0.2513, 0.4088, 0.8034], ["I", "2i", 0.2629, 0.9874, 0.6686]], "relaxed_in": "r²SCAN+U+rVV10 (U = 1.7 eV on Mn)", "starting_structure": "a calculated one from the Materials Project"}, "values": {"sites": {"Mn1": {"Vzz_1e21_V_per_m2": -5.76, "asymmetry": 0.12, "isotope": "55Mn", "quadrupole_coupling_size_MHz": 46.0, "highest_NQR_line_MHz": 13.8}, "Mn2": {"Vzz_1e21_V_per_m2": -8.07, "asymmetry": 0.59, "isotope": "55Mn", "quadrupole_coupling_size_MHz": 64.4, "highest_NQR_line_MHz": 18.2}, "Sb1": {"Vzz_1e21_V_per_m2": -34.1, "asymmetry": 0.39, "isotope": "121Sb", "quadrupole_coupling_size_MHz": 447, "highest_NQR_line_MHz": 130}, "Sb2": {"Vzz_1e21_V_per_m2": -35.9, "asymmetry": 0.24, "isotope": "121Sb", "quadrupole_coupling_size_MHz": 472, "highest_NQR_line_MHz": 140}, "Sb3": {"Vzz_1e21_V_per_m2": -35.7, "asymmetry": 0.11, "isotope": "121Sb", "quadrupole_coupling_size_MHz": 469, "highest_NQR_line_MHz": 140}, "O1": {"Vzz_1e21_V_per_m2": -6.4, "asymmetry": 0.89, "isotope": "17O", "quadrupole_coupling_size_MHz": 3.96, "highest_NQR_line_MHz": 1.07}, "O2": {"Vzz_1e21_V_per_m2": 6.48, "asymmetry": 0.17, "isotope": "17O", "quadrupole_coupling_size_MHz": 4.01, "highest_NQR_line_MHz": 1.2}, "O3": {"Vzz_1e21_V_per_m2": -7.03, "asymmetry": 0.83, "isotope": "17O", "quadrupole_coupling_size_MHz": 4.35, "highest_NQR_line_MHz": 1.18}, "O4": {"Vzz_1e21_V_per_m2": -8.67, "asymmetry": 0.79, "isotope": "17O", "quadrupole_coupling_size_MHz": 5.36, "highest_NQR_line_MHz": 1.47}, "O5": {"Vzz_1e21_V_per_m2": -8.53, "asymmetry": 0.81, "isotope": "17O", "quadrupole_coupling_size_MHz": 5.28, "highest_NQR_line_MHz": 1.44}, "I1": {"Vzz_1e21_V_per_m2": -9.72, "asymmetry": 0.88, "Vzz_axis": "at 80° to its shortest bond (to Mn)", "isotope": "127I", "quadrupole_coupling_size_MHz": 162, "highest_NQR_line_MHz": 43.6}, "I2": {"Vzz_1e21_V_per_m2": 3.84, "asymmetry": 0.94, "Vzz_axis": "at 78° to its shortest bond (to Mn)", "isotope": "127I", "quadrupole_coupling_size_MHz": 63.8, "highest_NQR_line_MHz": 17.1}, "I3": {"Vzz_1e21_V_per_m2": 17.7, "asymmetry": 0.7, "Vzz_axis": "towards a neighbouring Sb", "isotope": "127I", "quadrupole_coupling_size_MHz": 295, "highest_NQR_line_MHz": 82.0}}}, "ground_state": {"method": "r²SCAN+U+rVV10", "program": "dft", "energy_above_hull_meV_per_atom": 0, "magnetic_order": "antiferromagnetic"}, "notes_on_the_results": {"notes": ["By Löwdin's projections, I1's p orbital along the axis of Vzz holds 1.89 electrons, and the two across it 1.82 each on average; I2's p orbital along the axis of Vzz holds 1.78 electrons, and the two across it 1.83 each on average; I3's p orbital along the axis of Vzz holds 1.71 electrons, and the two across it 1.85 each on average. These counts move charge from anions to cations, so they compare only between sites with like neighbours, and to about 0.03 electron. In our tests an imbalance of under 0.2 electron followed the gradient poorly.", "Where the asymmetry is near 1, Vzz's sign and axis say little."]}, "run_times": {"this_property": ["r²SCAN+U+rVV10 single point with electric field gradients (26 atoms, 72 k-points, spin-polarised): 2.4 min on 16 vCPUs (AMD EPYC).", "r²SCAN+U+rVV10 single point (26 atoms, 72 k-points, spin-polarised): 3.0 min on 16 vCPUs (AMD EPYC).", "Together these used 87 vCPU-minutes."]}}